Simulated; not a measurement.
{"property": "formation energy and charge levels of a defect in a 2D semiconductor or insulator", "host": "monolayer WS₂ (2H)", "formula": "WS2", "defect": "an adatom of Fe", "symbol": "Fe_ad", "series": ["Adatoms on monolayer WS₂, with what is put in changing", "Monolayers with Fe as an adatom, with the host changing"], "method": "Plane-wave PAW DFT in our DFT code, on a free-standing monolayer that repeats only in its plane, with no symmetry and no vibrations. r²SCAN+rVV10 made 125 rough relaxations in a cell of 48 sites at one k-point, from different sites, remade bonds, random moves and net spins, and from the lowest neutral shapes among 120 relaxations in the learned potential PET-MAD and in another. r²SCAN+rVV10 relaxed the lowest few at each charge in the main cell of 108 sites at Γ, and HSE06, which has no dispersion here, relaxed the lowest few of those, and each charge's shape at the next. r²SCAN+rVV10 also tried HSE06's lowest. rev-vdW-DF2 relaxed only r²SCAN+rVV10's lowest, or failing that HSE06's. Each of these three functionals has its own lattice, which is held. Forces were brought under 0.025 eV/Å. The charges from −2 to +2 were tried. The screened hybrid is a single point on HSE06's structure. It is r²SCAN with a share of exact exchange that follows the sheet's calculated screening, from 7% at short range to 100% at long range. Spin–orbit coupling is only in the values that name it, which are single points with any moment along the normal. Each listed charge's lowest state in the main cell was tested by our DFT code's search for lower electronic states. A charged cell is corrected to a lone defect by our own form of the dielectric-slab correction (after Komsa and others, Phys. Rev. X 4, 031044), with r²SCAN+rVV10's static polarisabilities and the far atoms' potentials.", "lab_check_and_known_error": "This kind missed its lab check for levels, sites and ionisation energies, and passed it for the type of doping. The levels were measured by tunnelling in Mo and W dichalcogenides on substrates, while these sheets are free, and are themselves uncertain by 0.1 to 0.35 eV. With spin–orbit shifts added, HSE06's one-electron levels missed 21 measured depths by 0.30 eV on average (14% of the gap, against a mark of 10%), mostly by being shallower, and ordered 87% of clearly different pairs rightly. Its charge transition levels missed 12 by 0.29 eV (15%), the screened hybrid's by 0.27 (14%), and both ordered only 55% rightly. HSE06 had the measured type of doping in 24 of 26 cases, and the site, shape or spin in 10 of 14, some of them measured on thicker crystals, and two hosts' ionisation energies missed by 3% on average. Before doubtful measurements were set aside those were 25 of 29, 10 of 15 and, for three hosts, 6%. No formation energy was checked against a measurement. In r²SCAN+rVV10, and mostly in Mo and W dichalcogenides, a cell about twice as large moved formation energies and levels by 0.02 eV on average (under 1% of the mean energy or gap), though a shallow carrier's can move by 0.2. In that functional VASP repeated 49 formation energies to 0.02 eV on average (0.7% of their mean size), and 99 levels to under 0.01 eV (0.3% of the gap). In 59 cases from across this kind, a search with three times the starts found an HSE06 state that was over 0.1 eV lower (4% of a typical gap) at 10 of 195 charges, by up to 0.85 eV, though at none in a Mo or W dichalcogenide.", "definitions": "A defect counts as named while its guests stay near their sites and no other atom leaves its own by most of a bond. Other defects of the same atoms, such as swaps, weren't searched in full. Charge transition levels are thermodynamic, between the lowest shapes and spins found at each charge, and include the weakly screened energy of charging a sheet in vacuum. Of the band gaps, only the screened hybrid's and G₀W₀'s have that energy too, so a level just beyond another method's edge (a negative depth) can be inside a free sheet's gap. The screened hybrid's depths can be a few tenths of an eV too large, as its gap is mostly wider than G₀W₀'s and lacks spin–orbit coupling. A substrate or a dielectric would narrow the gap, and make donors and acceptors shallower. A carrier spreads over the cell if its mean weight on the outer half of the atoms is over 60% of that on all. A charge that is only such a carrier isn't counted, and a method that doesn't hold a charge has no value for its levels. A defect that is positive at mid-gap acts as a donor, and one that is negative as an acceptor, while a neutral one may still be a deep trap. There two charges are given where a level lies within 0.1 eV, and a neutral defect's spread carrier counts as given up. The screening length is 2π times the in-plane polarisability. One-electron levels are Kohn–Sham eigenvalues above that method's valence band, aligned by the far atoms with no charge correction. They're among the ten bands on either side of the last filled one, less those that spread over the cell. Without spin or spin–orbit coupling each holds two electrons. HSE06's solid reservoirs have r²SCAN+rVV10's cells, which are scaled to its own minimum unless they hold layers, chains or molecules. In a limit that is rich in one of the host's elements, the monolayer sets the other's, and no further compound is considered. A method in which the monolayer is unstable against its elements has no such limits. Heights count from the bent sheet, and nearest atoms are in Å from the defect's middle, with z along the normal. Moments are Hirshfeld's. A small v is a vacancy.", "notes": ["The functionals differ over magnetic metals, and HSE06 suits them least, so formation energies from metallic Fe are less sure, though the levels don't rest on that. In HSE06, r²SCAN+rVV10 and rev-vdW-DF2 that metal has 2.9, 2.6 and 2.1 μB, and a cohesion of 3.3, 4.9 and 5.0 eV an atom.", "Fe_ad(0) is counted, in r²SCAN+rVV10 and the runs that start from it, with a net spin of 2 μB and another shape. There: One Fe lies 0.99 Å beyond the sheet's outer plane of atoms, in line with a site of W along the normal, with 3 S at 2.14 Å and 1 W at 2.54 Å.", "In r²SCAN+rVV10 the level to the charge +2 lies well inside the valence band, and isn't listed.", "In HSE06 the level to the charge -1 lies well inside the conduction band, and isn't listed.", "In HSE06 the level to the charge -2 lies well inside the conduction band, and isn't listed."], "host_values": {"lattice_constants_Å": {"HSE06": [3.159], "r²SCAN+rVV10": [3.17], "rev-vdW-DF2": [3.173]}, "bonds_in_HSE06_Å": {"W–S": [2.4]}, "band_gap_eV": {"HSE06": 2.36, "screened hybrid": 2.93, "r²SCAN+rVV10": 1.97, "rev-vdW-DF2": 1.86, "r²SCAN+rVV10 with spin–orbit coupling": 1.71, "G₀W₀ from r²SCAN, on HSE06's structure": 2.7}, "valence_band_from_the_vacuum_eV": {"HSE06": -6.11, "screened hybrid": -6.43, "r²SCAN+rVV10": -5.95, "rev-vdW-DF2": -5.93, "r²SCAN+rVV10 with spin–orbit coupling": -5.72}, "static_screening_length_in_r²SCAN+rVV10_Å": 37.7, "formation_energy_eV_per_formula_unit": {"HSE06": -2.74, "r²SCAN+rVV10": -2.55, "rev-vdW-DF2": -2.49}}, "formation_energy_when_neutral_eV": {"caution": "Some of these results are doubtful; see the notes after them.", "from bcc Fe": {"HSE06": 2.85, "r²SCAN+rVV10": 3.23, "rev-vdW-DF2": 3.07}, "notes_on_the_results": {"caution": ["At the charge 0, r²SCAN+rVV10 has another shape or spin than HSE06, and rev-vdW-DF2 starts from that."]}}, "energy_released_as_the_free_neutral_atom_joins_the_sheet_eV": {"HSE06": 0.49, "r²SCAN+rVV10": 1.65, "rev-vdW-DF2": 1.96}, "charge_with_the_Fermi_level_at_mid_gap": {"HSE06": "+1", "screened hybrid": "+1", "r²SCAN+rVV10": "+1 or 0", "rev-vdW-DF2": "0"}, "charges_stable_within_the_gap": {"HSE06": [1, 0], "screened hybrid": [1, 0]}, "charge_transition_levels": [{"transition": "(+1/0)", "caution": "Some of these results are doubtful; see the notes after them.", "from_the_vacuum_eV": {"HSE06": -4.53, "screened hybrid": -4.69, "r²SCAN+rVV10": -4.94, "rev-vdW-DF2": -5.35, "r²SCAN+rVV10 with spin–orbit coupling": -4.93}, "above_the_valence_band_eV": {"HSE06": 1.58, "screened hybrid": 1.74, "r²SCAN+rVV10": 1.01, "rev-vdW-DF2": 0.58, "r²SCAN+rVV10 with spin–orbit coupling": 0.79}, "below_the_conduction_band_eV": {"HSE06": 0.78, "screened hybrid": 1.19, "r²SCAN+rVV10": 0.96, "rev-vdW-DF2": 1.28, "r²SCAN+rVV10 with spin–orbit coupling": 0.92}, "notes_on_the_results": {"caution": ["At the charge 0, r²SCAN+rVV10 has another shape or spin than HSE06, and rev-vdW-DF2 starts from that."]}}], "agreement_of_the_methods": "HSE06, r²SCAN+rVV10 and rev-vdW-DF2 agree on the sign of the formation energy from the elements, and span 0.38 eV, or 12% of the largest. HSE06, screened hybrid, r²SCAN+rVV10 and rev-vdW-DF2 disagree on its charge at mid-gap, though a level lies close to there. From the vacuum, the 4 functionals' (+1/0) levels span 0.82 eV, or 35% of HSE06's gap.", "states": [{"charge": 1, "method": "HSE06", "net_spin_μB": 3, "structure": "One Fe lies 1.39 Å beyond the sheet's outer plane of atoms, in line with a site of W along the normal, with 3 S at 2.32 Å and 1 W at 2.97 Å.", "largest_moments_μB": ["Fe 2.84"], "Bader_charges_e": ["Fe +0.78"], "one_electron_levels_in_the_gap_eV": {"HSE06": ["2.10: up, empty, 33% on Fe, 33% on S, 33% on W", "0.04 (×2): down, filled, 44% on Fe, 37% on W, 20% on S", "2.23: down, empty, 56% on W, 33% on S, 11% on Fe"], "r²SCAN+rVV10 with spin–orbit coupling": ["0.18 (×2): filled", "1.38: empty", "1.43: empty", "1.52: empty", "1.68 (×2): empty"]}, "charge_correction_eV": 0.91, "nearest_atoms": ["Fe 0.00 0.00 2.96", "S 0.00 1.85 1.56", "S 1.60 -0.93 1.56", "S -1.60 -0.93 1.56", "W 0.00 0.00 -0.01"], "next_states_found": [{"higher_by_eV": {"HSE06": 0.43}, "net_spin_μB": 5, "structure": "One Fe lies 1.70 Å beyond the sheet's outer plane of atoms, in line with a site of W along the normal, with 3 S at 2.50 and 2.52 (×2) Å and 1 W at 3.25 Å."}]}, {"charge": 0, "method": "HSE06", "net_spin_μB": 4, "structure": "One Fe lies 1.51 Å beyond the sheet's outer plane of atoms, in line with a site of W along the normal, with 3 S at 2.36 Å and 1 W at 3.08 Å.", "largest_moments_μB": ["Fe 3.31", "W 0.11", "S 0.05", "S 0.05", "S 0.05"], "Bader_charges_e": ["Fe +0.51"], "one_electron_levels_in_the_gap_eV": {"HSE06": ["1.89: up, filled, 37% on Fe, 32% on S, 31% on W", "0.79 (×2): down, filled, 80% on Fe, 11% on S, 9% on W"], "r²SCAN+rVV10 with spin–orbit coupling": ["0.37: filled", "0.69: filled", "0.80: filled", "1.67: empty"]}, "nearest_atoms": ["Fe 0.00 0.00 3.07", "S 1.58 -0.92 1.58", "S 0.00 1.83 1.58", "S -1.59 -0.92 1.58", "W 0.00 0.00 0.00"], "next_states_found": [{"higher_by_eV": {"HSE06": 0.29}, "net_spin_μB": 2, "structure": "One Fe lies 1.03 Å beyond the sheet's outer plane of atoms, in line with a site of W along the normal, with 3 S at 2.16 Å and 1 W at 2.55 Å."}, {"higher_by_eV": {"HSE06": 0.33}, "net_spin_μB": 4, "structure": "One Fe lies 1.75 Å beyond the sheet's outer plane of atoms, in a hollow, with 3 S at 2.50 Å."}]}], "lowest_neutral_shapes_of_the_search": [{"method": "r²SCAN+rVV10, roughly, in the small cell", "above_the_lowest_eV": 0.0, "net_spin_μB": 2, "structure": "One Fe lies 0.99 Å beyond the sheet's outer plane of atoms, in line with a site of W along the normal, with 3 S at 2.14 Å and 1 W at 2.54 Å."}, {"method": "r²SCAN+rVV10, roughly, in the small cell", "above_the_lowest_eV": 0.18, "net_spin_μB": 4, "structure": "One Fe lies 1.41 Å beyond the sheet's outer plane of atoms, in line with a site of W along the normal, with 3 S at 2.30 Å and 1 W at 2.99 Å."}, {"method": "r²SCAN+rVV10, roughly, in the small cell", "above_the_lowest_eV": 0.29, "net_spin_μB": 2, "structure": "One Fe lies 0.80 Å beyond the sheet's outer plane of atoms, in a hollow, with 3 S at 2.10 Å and 3 W at 2.97 Å."}, {"method": "r²SCAN+rVV10, roughly, in the small cell", "above_the_lowest_eV": 0.61, "net_spin_μB": 4, "structure": "One Fe lies 1.26 Å beyond the sheet's outer plane of atoms, in a hollow, with 3 S at 2.26 Å and 3 W at 3.33 Å."}], "run_times": ["r²SCAN+rVV10 single point in our DFT code (48 atoms): 13 s on 4 vCPUs (AMD EPYC).", "r²SCAN+rVV10 rough relaxations of the search, up to eight in turn, in our DFT code, 23 runs (49 atoms): 40 to 5,414 s each on 4 vCPUs (AMD EPYC, Intel Xeon).", "relaxations with a learned potential, and not DFT (49 atoms): 9 s on one shared H100.", "relaxations with the learned potential PET-MAD, and not DFT (49 atoms): 144 s on 16 vCPUs (AMD EPYC).", "r²SCAN+rVV10 single point in our DFT code, 4 runs (108 to 109 atoms): 25 to 453 s each on 16 vCPUs (AMD EPYC, AMD EPYC 9755, Intel Xeon 6975P-C).", "r²SCAN+rVV10 relaxation in our DFT code, 18 runs (109 atoms): 84 to 547 s each on 16 vCPUs (AMD EPYC, Intel Xeon).", "HSE06 single point in our DFT code (108 atoms): 15 s on one H200.", "HSE06 relaxation in our DFT code, 8 runs (109 atoms): 15 to 68 s each on one H200.", "HSE06 relaxation in our DFT code, 5 runs (109 atoms): 348 to 1,539 s each on 16 vCPUs (AMD EPYC, Intel Xeon).", "HSE06 search for a lower electronic state in our DFT code, 2 runs (109 atoms): 1,230 to 1,661 s each on 16 vCPUs (AMD EPYC, Intel Xeon).", "r²SCAN+rVV10 search for a lower electronic state in our DFT code, 2 runs (109 atoms): 614 to 1,226 s each on 16 vCPUs (AMD EPYC, Intel Xeon).", "screened hybrid single point in our DFT code (108 atoms): 26 s on one H100.", "screened hybrid single point with a search for a lower electronic state in our DFT code, in which at least one calculation stopped for want of memory, 2 runs (109 atoms): 3,079 to 4,852 s each on 16 vCPUs (AMD EPYC, Intel Xeon).", "screened hybrid single point with a search for a lower electronic state in our DFT code, 2 runs (109 atoms): 1,420 to 1,646 s each on 60 vCPUs (AMD EPYC).", "rev-vdW-DF2 single point in our DFT code (108 atoms): 19 s on 16 vCPUs (AMD EPYC).", "rev-vdW-DF2 relaxation with a search for a lower electronic state in our DFT code, 2 runs (109 atoms): 169 to 198 s each on 16 vCPUs (Intel Xeon 6975P-C).", "r²SCAN+rVV10 spin–orbit single point in our DFT code (108 atoms): 12 s on one H200.", "r²SCAN+rVV10 spin–orbit single point with a search for a lower electronic state in our DFT code, 2 runs (109 atoms): 445 to 2,756 s each on 32 vCPUs (AMD EPYC 9755, Intel Xeon)."]}